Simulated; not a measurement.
{"formula": "ScNb2Ge2", "space_group": "P4/mbm", "property": "optical response and colour of a metal", "method": {"name": "r²SCAN", "program": "dft", "known_error": "In our tests on 21 metals, its reflectance near 633 nm missed the measured one by 4 percentage points in the median, but by 19 to 28 in copper, TiN and AuAl₂, and in an earlier test by 38 in VN."}, "notes": ["The spectrum is that of independent particles, without local fields or spin–orbit coupling. The free electrons' damping isn't calculated, but taken as 0.1 eV. The transitions between bands are smeared by 0.1 eV, and their lifetimes, which would smooth peaks and dips, are left out.", "A reflectance is a flat surface's at normal incidence, and the colour is that of its mirror reflection in daylight. They and ε are means over polarisations. The film is free-standing and has that mean ε, and the sunlight is AM1.5G. The sphere is far smaller than the wavelength, and a value for a range is a mean over photon energy.", "The lowest plasmon is taken as the first energy at which ε₁ rises through zero with an ε₂ under 2, or under 5 if that zero is sharp. The strongest peak of energy loss can lie far higher. Over 8 eV ε₁ often grazes zero, so the plasmon can be many eV wide, and another zero could have counted. Its energy hasn't been tested against measurement."], "values": {"unscreened_plasma_energy_of_free_electrons_eV": 3.18, "least_unscreened_plasma_energy_over_polarisations_eV": 1.65, "polarisation_of_plasmon_and_onset": "along c", "lowest_plasmon_eV": 18.55, "interband_onset_eV": null, "reflectance_percent": {"450 nm": 49, "550 nm": 52, "633 nm": 51, "650 nm": 51}, "permittivity_at_633_nm": {"ε1": 6.5, "ε2": 23}, "interband_ε2": {"0.5 eV": 18, "0.75 eV": 18, "1 eV": 18, "1.25 eV": 35, "1.5 eV": 30, "2 eV": 22, "3 eV": 17, "5 eV": 11}, "colour_CIELAB": {"L*": 77, "a*": -1, "b*": 2, "C*": 2}, "sunlight_absorbed_by_an_opaque_piece_percent": 46, "daylight_through_a_10_nm_film_percent": 21, "width_of_hyperbolic_range_eV": 0.27, "absorption_of_a_small_sphere_in_water_um2_per_um3": {"400 to 700 nm": 12, "700 to 1350 nm": 4.5}, "mean_interband_ε2_from_800_to_2500_nm": 25}, "structure": {"cell": {"a": 7.015, "c": 3.523}, "sites": [["Sc", "2a", 0, 0, 0], ["Nb", "4h", 0.165, 0.665, 0.5], ["Ge", "4g", 0.3684, 0.8684, 0]], "relaxed_in": "r²SCAN", "starting_structure": "a calculated one from the Alexandria database"}, "ground_state": {"method": "r²SCAN", "program": "dft", "energy_above_hull_meV_per_atom": 102, "magnetic_order": "none"}, "notes_on_the_results": {"notes": ["The free electrons' plasma energy is 3.18 eV (1.7 across c and 5.0 along c). The plasmon is given for light polarised along c, where the crystal conducts best. That polarisation's ε₁ first rises through zero at 1.08 eV, but with an ε₂ of 12 that is too damped to count as a plasmon. The lowest zero that is sharp, or has little loss, is the plasmon at 18.55 eV.", "Up to 8 eV, the mean ε₂ of the transitions between bands has a local peak of 37 at 1.3 eV. For light polarised along c, the ε₂ of the transitions between bands is already over 1 at 0.3 eV, the lowest energy that is looked at, so no onset is given. A clear window, in which it stays under 1 just above the plasmon, is looked for only where the plasmon lies under 5 eV.", "At 633 nm, by axis, ε is 5.1 + 27i across c and 9.3 + 15i along c. Depending on the polarisation, it reflects 56% across c and 43% along c, a contrast of 12 points by the unrounded values.", "The absorption of a small sphere of it in water has no strong, clear peak between 0.5 and 5 eV, but rises to 38 μm² per μm³ by 5 eV. The sphere's plasmon needs ε₁ near −3.5 and a small ε₂.", "From 0.38 eV to 0.65 eV the crystal is hyperbolic: ε₁ is negative for one polarisation and positive for another, and in both larger in size than ε₂. The loss matters least at 0.48 eV, where ε is 34 + 19i across c and −86 + 41i along c. Its lower end is set by the positive ε₁, and just beyond it ε is 22 + 23i across c. Its upper end is set by the positive ε₁, and just beyond it ε is 28 + 29i across c."]}, "run_times": {"this_property": ["r²SCAN single point with independent-particle optics (10 atoms, 350 k-points, 175-point k-mesh for the optics, 148 bands, k·p interpolation between the k-points): 98 s on 4 vCPUs (Intel Xeon)."]}}